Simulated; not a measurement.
{"formula": "YV2Al20", "space_group": "Fd-3m", "property": "vacancy", "of": {"defect": "Y vacancy", "charge": 0}, "method": {"name": "r²SCAN supercell, relaxed in a fixed cell", "program": "dft", "known_error": "In 25 pure metals the vacancy's energy was 0.3 eV from the measured one on average and up to 1.1 eV off; no alloy or metallic compound was checked, and of magnetic compounds only two oxides, whose O vacancies were 0.3 and 0.9 eV too high."}, "notes": ["It is in a supercell of 92 atoms that repeats every 10.2 Å.", "In the compound the chemical potential of Y is at most its element's, and wherever it is lower, the vacancy costs less by as much."], "structure": {"origin_choice": 2, "cell": {"a": 14.397}, "sites": [["Y", "8a", 0.125, 0.125, 0.125], ["V", "16d", 0.5, 0.5, 0.5], ["Al", "16c", 0, 0, 0], ["Al", "48f", 0.4868, 0.125, 0.125], ["Al", "96g", 0.0589, 0.0589, 0.3257]], "relaxed_in": "r²SCAN", "starting_structure": "a measured one from the Crystallography Open Database"}, "values": {"formation_energy_with_its_atom_put_in_its_element_eV": 2.43, "the_same_with_no_atom_moved_eV": 2.67, "element_as": "hcp Y (space group P6_3/mmc, ferromagnetic in r²SCAN, unlike the real metal; the moments lower that metal by about 40 meV per Y atom)", "change_of_net_moment_muB": 0.0}, "ground_state": {"method": "r²SCAN", "program": "dft", "energy_above_hull_meV_per_atom": 0, "magnetic_order": "none"}, "notes_on_the_results": {"notes": ["Relaxing moves the nearest atoms: 16 Al by 0.04 to 0.15 Å inwards.", "A learned potential (PET-OMat) gave DFT its first guess, and found no other low minimum by pushing the atoms around this vacancy."]}, "run_times": {"this_property": ["The learned potential PET-OMat, relaxations of a supercell with a vacancy (91 atoms, 1 defect position): 23 s on 16 vCPUs (Intel Xeon).", "r²SCAN relaxation in a fixed cell, 2 runs (18 k-points, 4 steps): 29 s (91 atoms) and 37 s (92 atoms) on 16 vCPUs (Intel Xeon).", "r²SCAN single point, 5 runs: from 24 s (91 atoms, 18 k-points) to 2.0 min (91 atoms, 96 k-points) on 16 vCPUs, summing to 4.0 min.", "r²SCAN single point (46 atoms, 36 k-points): 27 s on 4 vCPUs (Intel Xeon).", "Together these used 89 vCPU-minutes.", "Its runs, timed or not, include those on the perfect crystal, but not any shared ones behind its element's energy."]}}